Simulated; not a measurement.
{"subject": "A step of wet etching: the Si–Ge bond of SiH₂(OH)–GeH₃, attacked in water by H₂O₂ with HCl, as an oxidant, with 3 further water molecules", "context": "The cluster is a free molecule that stands for one site of SiGe, with no lattice to hold it. The etchant is met in the SC-2 clean. Clusters and etchants are crossed systematically, so this needn't be a workable etch, and one step's rate isn't a film's etch rate.", "cluster_smiles": "O[SiH2:1][GeH3:2]", "etchant_smiles": "[OH:3][OH:4].Cl", "numbered_atoms": "1 is the centre, 2 leaves it, and 3 or an atom like it attacks, and parts from 4. Protons on N, O, S and halogens are free to move, so the names are of the starting forms.", "total_charge": 0, "method": {"search": "A learned potential (OrbMol-v2), with a correction for the solvent that we fitted to DFT, searched at random for the complexes, intermediates and saddles, with protons passing directly or by way of the other molecules. It kept only paths on which the named etchant breaks the named bond, though a water may bind the centre too, and which leave the cluster's other bonds whole. So an attack by another of the molecules, on another bond or on a capping group may be faster. Most of that search ran on a quicker network that we taught to copy the potential, which then refined the lowest. All structures are closed shells, so no path by way of radicals, or of the solid's own electrons and holes, was searched.", "structures_and_vibrations": "B3LYP-D4 in PySCF, in a C-PCM continuum of water with SMD's radii (but at least 2 Å for metals), then converged the lowest candidates, followed each saddle downhill to both its ends by relaxations in short steps, and gave the vibrations, by differences of its forces. Its basis is def2-SVP on H to F, and def2-TZVP on heavier atoms without the main groups' f functions, with diffuse functions on N, chalcogens and halogens. Every structure, vibration and energy here is from DFT or beyond. ", "energies": "Final energies are single points by PySCF, in the def2-TZVPD basis with density fitting, in SMD's continuum of water at 25 °C, with SMD18's radii for Br and I and at least 2 Å for each metal. Elements past Kr have def2's scalar-relativistic core potentials, and there is no other relativity, no spin–orbit coupling and no counterpoise correction. The second continuum is C-PCM, with 1.2 times the van der Waals radii (1.32 Å for H, and at least 2.4 Å for metals) and no surface tensions. The values in a vacuum are on the same structures. There most ions with two or more negative charges don't bind their last electrons, which only the basis holds in. CCSD(T) is a composite estimate of its basis limit in a vacuum, with ωB97M-V's solvation energy added: Hartree–Fock in quadruple zeta, MP2's correlation extrapolated from triple and quadruple zeta (both by PySCF), and Psi4's DLPNO-CCSD(T) less its local MP2 in triple zeta, with its normal cut-offs, but for a tight one on pairs and looser ones on triples. The bases are jun-cc-pV(n+d)Z for H, B to F and Al to Cl, cc-pwCVnZ for the d block, and aug-cc-pwCVnZ less its highest diffuse shell for the heavier p block, with core potentials from Cu on. The d block's outer cores and the heavier p block's d shells are correlated, and other cores are frozen. On 14 small reactions of ours, the local approximation was 0.014 eV (0.6% of their mean size) from canonical CCSD(T) on average, and at most 0.04 eV (3%), and bound every complex a little too weakly.", "charges_and_bond_orders": "Charges, Wiberg's bond orders (both in intrinsic atomic orbitals) and frontier levels are ωB97M-V's in SMD. Atoms are numbered by their lines in that point's own structure, and angles are in degrees.", "free_energies": "A free energy adds to each method's energy the zero-point and thermal terms of a rigid rotor and harmonic oscillator, with Grimme's free-rotor entropy for soft modes, at 1 mol/L. Each state is the lowest arrangement that was found for it, with no symmetry number or entropy of conformers, so values are for one bond. Changes of conformer and of hydrogen bonds, the moves of protons away from an intermediate's centre or within the reactants' and products' complexes, and a metal's uptake of water are all taken to be fast.", "barriers_and_rates": "The barrier is the largest rise in free energy along the path, from the separate reactants, their complex, or any intermediate that is reached before that rise's top. B3LYP-D4, with estimated thermal terms, judges which minima off the path are so reached. But where such a minimum seemed deep enough to raise the barrier, and its way in lay within about 30 kJ/mol of that top, ωB97M-V at 25 °C settles it for all methods. Every method's barrier is along the path that is lowest by ωB97M-V, which needn't be its own lowest. Rates are Eyring's, with no tunnelling or recrossing. The continuum is that of pure water at 25 °C at every temperature, which is a rough stand-in for a hot or concentrated bath, and its own entropy is counted in the energy. Bringing molecules together costs a gas's entropy here, so a barrier from the separate reactants probably grows too fast with temperature, by roughly 15 kJ/mol in 100 K, and these rates give no reliable activation energy."}, "known_errors": "These calculations missed their check against measurements, in every method. On 31 measured rates of molecules in water, ωB97M-V's barriers are 13 kJ/mol (17%) off on average, which is over a hundredfold in rate. It orders 49 of 53 clearly different pairs of molecules' rates rightly, but its differences are about as far off as the measured ones are large. Against 19 etch rates of Si, Ge and their compounds, each taken as one site's barrier, it's 27 kJ/mol (30%) off, and orders only 16 of 21 clear pairs rightly, so it doesn't predict selectivities. Its 22 activation energies are 30 kJ/mol (51%) too low on average. No molecule tested an oxidation, fluoride's attack on Si, or any bond of Si or Ge but Si–O, and nothing tested HfO₂, ZrO₂, a low-k film or any III–V compound but AlN. For bonds of Ge, ωB97M-V rightly makes SiGe slower than Si in TMAH, but with a barrier 40 kJ/mol (46%) too high. That of Ge in H₂O₂ is 57 (83%) too high, which wrongly makes it slower than Si there, though it really etches far faster. In our oxidations by peroxides, ωB97M-V is on average 14 kJ/mol (about 12% of the barrier) above CCSD(T) at 100 highest saddles whose O–O is over 1.7 Å, by up to 49, but on average level with it at 292 shorter ones. So a barrier with a long O–O is probably too high, and its choice between two mechanisms with unlike O–O lengths is unreliable. The products' complex is the lowest oxidised form that was found, which may lie further steps beyond the last saddle. In our own tests, three new searches in place of the one, with an earlier and less thorough way of following them up, moved 102 barriers by 4 kJ/mol (6%) on average, 13 of them by over 10, and by at most 26. Converging and vibrating the structures again in a triple-zeta basis on every atom moved 21 smaller cases' barriers by 1.2 kJ/mol (1.4%) on average, and by at most 4. The forces leave out the grid's response. Adding it, on a finer grid, moved 34 structures' free energies by 0.3 kJ/mol on average (0.4% of a typical barrier), and by at most 3.", "separate_reactants": {"about": "The zero of every level is the cluster alone at 1 mol/L, and the etchant together with its waters at 1 mol/L, each in the continuum. That leaves out the coming together of Cl⁻, H₃O⁺ and H₂O₂ from a dilute bath, whose free energy is +42 kJ/mol by ωB97M-V at 1 mol/L, from three waters round each.", "cluster": {"centre": "Si2", "centre's_charge": 0.92, "centre's_neighbours": [{"atoms": "Si2–Ge3", "group": "GeH₃, which leaves", "length_ang": 2.392, "bond_order": 0.96, "charge": 0.18}, {"atoms": "Si2–O1", "group": "OH", "length_ang": 1.669, "bond_order": 0.75, "charge": -0.91, "hydrogen_bonds_accepted": 0, "angle_from_the_leaving_atom": 112}, {"atoms": "Si2–H5", "group": "H", "length_ang": 1.482, "bond_order": 0.93, "charge": -0.16, "angle_from_the_leaving_atom": 111}, {"atoms": "Si2–H6", "group": "H", "length_ang": 1.488, "bond_order": 0.9, "charge": -0.18, "angle_from_the_leaving_atom": 110}], "highest_filled_eV": -9.682, "lowest_empty_eV": 0.951}, "etchant_with_its_waters": {"molecules": "H₂O₂ + Cl⁻ + H₃O⁺ + 2 H₂O", "highest_filled_eV": -9.955}}, "mechanism": "oxidation in several steps", "lowest_path_found": [{"point": "the reactants' complex", "molecules": "GeSiH₆O + H₂O₂ + Cl⁻ + H₃O⁺ + 2 H₂O", "free_energy_at_25_C_kJ_per_mol": {"ωB97M-V": 19.6, "PBE0-D3(BJ)": 14.5, "r²SCAN-D4": 16.1, "LC-ωPBE-D3(BJ)": 18.6, "ωB97M-V in C-PCM": 21.7}, "energy_without_thermal_terms_by_ωB97M-V_kJ_per_mol": -36.0, "centre": "Si2", "centre's_charge": 0.88, "centre's_neighbours": [{"atoms": "Si2–Ge3", "group": "GeH₃, which leaves", "length_ang": 2.386, "bond_order": 0.98, "charge": 0.21}, {"atoms": "Si2–O1", "group": "OH", "length_ang": 1.671, "bond_order": 0.73, "charge": -0.88, "hydrogen_bonds_accepted": 1, "angle_from_the_leaving_atom": 107}, {"atoms": "Si2–H11", "group": "H", "length_ang": 1.486, "bond_order": 0.91, "charge": -0.16, "angle_from_the_leaving_atom": 111}, {"atoms": "Si2–H12", "group": "H", "length_ang": 1.488, "bond_order": 0.9, "charge": -0.18, "angle_from_the_leaving_atom": 111}]}, {"point": "saddle 1", "what": "Between the two ends of its descents, Si2–O4 forms, H16 moves from O4 to O8 and H20 moves from O7 to O1.", "unstable_mode_per_cm": "518i", "that_mode_mostly_changes": ["O1–H20", "O7–H20"], "free_energy_at_25_C_kJ_per_mol": {"ωB97M-V": 46.0, "PBE0-D3(BJ)": 49.4, "r²SCAN-D4": 47.2, "LC-ωPBE-D3(BJ)": 44.5, "ωB97M-V in C-PCM": 39.0}, "energy_without_thermal_terms_by_ωB97M-V_kJ_per_mol": 8.6, "centre": "Si2", "centre's_charge": 0.84, "centre's_neighbours": [{"atoms": "Si2–Ge3", "group": "GeH₃, which leaves", "length_ang": 2.396, "bond_order": 0.97, "charge": 0.19}, {"atoms": "Si2–O1", "group": "OH", "length_ang": 1.79, "bond_order": 0.53, "charge": -0.78, "hydrogen_bonds_accepted": 1, "angle_from_the_leaving_atom": 100}, {"atoms": "Si2–O4", "group": "OH(O)", "length_ang": 2.258, "bond_order": 0.22, "charge": -0.39, "hydrogen_bonds_accepted": 0, "angle_from_the_leaving_atom": 88}, {"atoms": "Si2–H11", "group": "H", "length_ang": 1.476, "bond_order": 0.93, "charge": -0.14, "angle_from_the_leaving_atom": 116}, {"atoms": "Si2–H12", "group": "H", "length_ang": 1.472, "bond_order": 0.92, "charge": -0.15, "angle_from_the_leaving_atom": 121}], "other_changing_bonds": [{"atoms": "O1–H20", "length_ang": 1.241, "bond_order": 0.39}, {"atoms": "O4–H16", "length_ang": 1.03, "bond_order": 0.65}, {"atoms": "O7–H20", "length_ang": 1.182, "bond_order": 0.44}, {"atoms": "O8–H16", "length_ang": 1.541, "bond_order": 0.19}], "other_imaginary_modes_counted_as_real_per_cm": ["9i"]}, {"point": "intermediate 1", "what": "an adduct", "molecules": "GeSiH₈O₃ + Cl⁻ + H₃O⁺ + 2 H₂O", "free_energy_at_25_C_kJ_per_mol": {"ωB97M-V": 35.3, "PBE0-D3(BJ)": 40.7, "r²SCAN-D4": 39.3, "LC-ωPBE-D3(BJ)": 36.9, "ωB97M-V in C-PCM": 34.5}, "energy_without_thermal_terms_by_ωB97M-V_kJ_per_mol": -12.9, "centre": "Si2", "centre's_charge": 0.83, "centre's_neighbours": [{"atoms": "Si2–Ge3", "group": "GeH₃, which leaves", "length_ang": 2.39, "bond_order": 0.96, "charge": 0.18}, {"atoms": "Si2–O1", "group": "OH₂", "length_ang": 2.356, "bond_order": 0.19, "charge": -0.74, "hydrogen_bonds_accepted": 0, "angle_from_the_leaving_atom": 82}, {"atoms": "Si2–O4", "group": "O(O)", "length_ang": 1.761, "bond_order": 0.57, "charge": -0.53, "hydrogen_bonds_accepted": 1, "angle_from_the_leaving_atom": 102}, {"atoms": "Si2–H11", "group": "H", "length_ang": 1.479, "bond_order": 0.92, "charge": -0.15, "angle_from_the_leaving_atom": 115}, {"atoms": "Si2–H12", "group": "H", "length_ang": 1.475, "bond_order": 0.92, "charge": -0.15, "angle_from_the_leaving_atom": 121}]}, {"point": "saddle 2", "what": "Between the two ends of its descents, Ge3–O4 forms, Si2–Ge3 breaks, O4–O5 breaks, H20 moves from O1 to O5 and H24 moves from O7 to O9.", "unstable_mode_per_cm": "452i", "that_mode_mostly_changes": ["O4–O5", "Ge3–O4"], "free_energy_at_25_C_kJ_per_mol": {"ωB97M-V": 85.7, "PBE0-D3(BJ)": 70.3, "r²SCAN-D4": 40.6, "LC-ωPBE-D3(BJ)": 104.4, "ωB97M-V in C-PCM": 85.5}, "energy_without_thermal_terms_by_ωB97M-V_kJ_per_mol": 34.9, "centre": "Si2", "centre's_charge": 1.02, "centre's_neighbours": [{"atoms": "Si2–Ge3", "group": "GeH₃, which leaves", "length_ang": 2.507, "bond_order": 0.69, "charge": 0.17}, {"atoms": "Si2–O1", "group": "OH₂", "length_ang": 1.93, "bond_order": 0.38, "charge": -0.7, "hydrogen_bonds_accepted": 0, "angle_from_the_leaving_atom": 165}, {"atoms": "Si2–O4", "group": "O(O)", "length_ang": 1.696, "bond_order": 0.69, "charge": -0.57, "hydrogen_bonds_accepted": 0, "angle_from_the_leaving_atom": 74}, {"atoms": "Si2–H11", "group": "H", "length_ang": 1.482, "bond_order": 0.87, "charge": -0.19, "angle_from_the_leaving_atom": 96}, {"atoms": "Si2–H12", "group": "H", "length_ang": 1.48, "bond_order": 0.88, "charge": -0.18, "angle_from_the_leaving_atom": 100}], "other_changing_bonds": [{"atoms": "Ge3–O4", "length_ang": 2.619, "bond_order": 0.14}, {"atoms": "O4–O5", "length_ang": 1.632, "bond_order": 0.8}, {"atoms": "O7–H24", "length_ang": 1.084, "bond_order": 0.56}, {"atoms": "O9–H24", "length_ang": 1.393, "bond_order": 0.28}], "other_imaginary_modes_counted_as_real_per_cm": ["46i"]}, {"point": "the products' complex", "molecules": "GeSiH₆O₂ + Cl⁻ + H₃O⁺ + 3 H₂O", "free_energy_at_25_C_kJ_per_mol": {"ωB97M-V": -453.7, "PBE0-D3(BJ)": -438.0, "r²SCAN-D4": -448.3, "LC-ωPBE-D3(BJ)": -448.1, "ωB97M-V in C-PCM": -452.0}, "energy_without_thermal_terms_by_ωB97M-V_kJ_per_mol": -514.8, "centre": "Si2", "centre's_charge": 1.36, "centre's_neighbours": [{"atoms": "Si2–Ge3", "group": "GeH₃(O), which leaves", "length_ang": 3.184, "bond_order": 0, "charge": 0.82}, {"atoms": "Si2–O1", "group": "OH", "length_ang": 1.65, "bond_order": 0.76, "charge": -0.9, "hydrogen_bonds_accepted": 1}, {"atoms": "Si2–O4", "group": "O(Ge)", "length_ang": 1.651, "bond_order": 0.74, "charge": -0.96, "hydrogen_bonds_accepted": 1}, {"atoms": "Si2–H11", "group": "H", "length_ang": 1.477, "bond_order": 0.89, "charge": -0.19}, {"atoms": "Si2–H12", "group": "H", "length_ang": 1.478, "bond_order": 0.88, "charge": -0.19}]}], "barrier": {"at_25_C_kJ_per_mol": {"ωB97M-V": 85.7, "PBE0-D3(BJ)": 70.3, "r²SCAN-D4": 47.2, "LC-ωPBE-D3(BJ)": 104.4, "ωB97M-V in C-PCM": 85.5}, "range_over_the_methods_kJ_per_mol": 57.2, "that_range_as_percent_of_ωB97M-V's_barrier": 67, "by_ωB97M-V_it_runs": "from the separate reactants to saddle 2", "its_parts_by_ωB97M-V_kJ_per_mol": {"energy_in_a_vacuum": 0.4, "the_continuum": 34.5, "zero_point_energy": -0.3, "thermal_enthalpy": -0.6, "minus_T_times_entropy": 51.7}, "the_same_rise_by_the_structures'_B3LYP-D4_kJ_per_mol": 71.5}, "rates": [{"celsius": 25, "barrier_by_ωB97M-V_kJ_per_mol": 85.7, "log10_of_the_rate_per_second_with_1_mol_per_L_of_etchant_with_its_parts_together": {"ωB97M-V": -2.2, "PBE0-D3(BJ)": 0.5, "r²SCAN-D4": 4.5, "LC-ωPBE-D3(BJ)": -5.5, "ωB97M-V in C-PCM": -2.2}}, {"celsius": 80, "barrier_by_ωB97M-V_kJ_per_mol": 95.6, "log10_of_the_rate_per_second_with_1_mol_per_L_of_etchant_with_its_parts_together": {"ωB97M-V": -1.3, "PBE0-D3(BJ)": 1.0, "r²SCAN-D4": 4.7, "LC-ωPBE-D3(BJ)": -4.0, "ωB97M-V in C-PCM": -1.2}}], "net_reaction": {"about": "That bond's reaction with the neutral reagent, between separate molecules in the continuum with no explicit water, each at 1 mol/L but for water, which is pure. The path's own products may differ from these, as by taking up water. Against eight measured equilibria, ωB97M-V's net reactions are 28 kJ/mol (109%) too favourable for the four in which HF replaces a borate's OH, and 6 (47%) off on average for the rest.", "smiles": "OO + O[SiH2][GeH3] >> O + O[SiH2][O][GeH3]", "free_energy_at_25_C_kJ_per_mol": {"ωB97M-V": -461.5, "PBE0-D3(BJ)": -439.8, "r²SCAN-D4": -451.2, "LC-ωPBE-D3(BJ)": -454.2, "CCSD(T)": -468.3, "ωB97M-V in C-PCM": -458.6}, "energy_without_thermal_terms_by_ωB97M-V_kJ_per_mol": -477.4}, "other_saddles_or_held_points": {"about": "These are the structures' own B3LYP-D4 energies, with no thermal terms, above the reactants' complex. None is on the paths above.", "list": [{"between": ["intermediate 1", "an adduct"], "is_a_saddle": true, "energy_kJ_per_mol": 52.5, "changing_bonds_ang": ["O–H 1.25", "O–H 1.18"]}, {"between": ["the reactants' complex", "an adduct"], "is_a_saddle": true, "energy_kJ_per_mol": 72.3, "changing_bonds_ang": ["Si–O 2.02", "O–H 1.29", "O–H 1.14"]}, {"between": ["the products' complex", "an adduct"], "is_a_saddle": true, "energy_kJ_per_mol": 83.5, "changing_bonds_ang": ["Si–Ge 2.49", "Si–O 1.78", "Ge–O 2.67", "O–O 1.64", "O–H 1.52", "O–H 1.03"]}, {"between": ["the reactants' complex", "the products' complex"], "is_a_saddle": true, "energy_kJ_per_mol": 89.1, "changing_bonds_ang": ["Si–Ge 2.49", "Si–O 1.79", "Ge–O 2.66", "O–O 1.64", "O–H 1.56", "O–H 1.52", "O–H 1.03", "O–H 1.03", "O–H 1.10", "O–H 1.36"]}]}, "starts_in_the_search": 8616, "series": ["Si–GeH₃, with H or OH on the centre, in which what changes is the number of OH groups on the centre", "MH₂(OH)–M′H₃, in which what changes is the elements M and M′", "SiH₂(OH)–GeH₃ with each etchant"], "structures_ang": {"the separate cluster": ["O 0.333 -1.542 1.382", "Si -0.451 -0.952 0.032", "Ge 0.114 1.328 -0.421", "H 1.301 -1.498 1.406", "H -1.893 -1.094 0.346", "H -0.136 -1.789 -1.157", "H 1.632 1.480 -0.653", "H -0.284 2.247 0.753", "H -0.616 1.819 -1.689"], "the reactants' complex": ["O 0.322 0.243 -1.408", "Si -0.870 1.353 -1.781", "Ge -2.889 0.115 -2.069", "O -1.058 -1.311 1.101", "O -0.191 -1.869 0.102", "Cl 3.064 1.479 -0.984", "O 2.216 -2.072 1.442", "O 2.430 0.450 1.735", "O -0.018 1.051 2.112", "H 1.245 0.602 -1.281", "H -0.507 2.086 -3.022", "H -1.003 2.347 -0.682", "H -3.276 -0.627 -0.771", "H -2.736 -0.932 -3.190", "H -4.049 1.062 -2.436", "H -1.932 -1.301 0.663", "H 0.036 -1.075 -0.473", "H 1.453 0.750 1.900", "H 2.109 -2.547 2.282", "H 1.339 -2.128 0.990", "H 2.394 -0.582 1.651", "H 2.692 0.812 0.823", "H -0.478 0.277 1.710", "H -0.292 1.819 1.585"], "saddle 1": ["O -0.225 -1.828 -2.187", "Si -0.857 -0.410 -1.296", "Ge 0.818 1.210 -1.853", "O -1.714 1.100 0.148", "O -1.879 2.433 -0.360", "Cl 2.297 -0.927 1.117", "O 1.837 -2.683 -1.250", "O 0.088 1.203 1.973", "O -1.035 0.341 4.334", "H -0.180 -1.780 -3.157", "H -2.162 -0.257 -1.967", "H -0.844 -1.095 0.007", "H 2.091 0.484 -2.337", "H 1.195 2.136 -0.684", "H 0.326 2.097 -3.020", "H -1.020 1.200 0.902", "H 2.036 -2.099 -0.442", "H -0.280 0.871 2.828", "H 2.574 -2.549 -1.873", "H 0.843 -2.288 -1.752", "H 0.776 0.547 1.712", "H -2.782 2.651 -0.066", "H -0.378 0.130 5.017", "H -1.526 -0.487 4.207"], "intermediate 1": ["O 0.858 -0.174 2.871", "Si 0.420 1.416 1.188", "Ge 1.793 -0.046 -0.111", "O -0.151 2.557 -0.026", "O 0.973 3.128 -0.746", "Cl -1.370 -2.156 2.038", "O -1.743 -1.426 -0.825", "O 0.023 -2.676 -2.210", "O -1.741 0.997 -1.626", "H 0.655 0.175 3.754", "H 1.145 2.292 2.134", "H -0.958 1.042 1.557", "H 1.538 0.154 -1.619", "H 3.284 0.254 0.160", "H 1.555 -1.532 0.218", "H -1.184 1.640 -1.121", "H 0.976 4.046 -0.420", "H 0.175 -0.875 2.706", "H -1.025 -1.926 -1.360", "H -1.581 -1.584 0.166", "H 0.887 -2.622 -1.769", "H -0.171 -3.625 -2.272", "H -2.638 1.364 -1.613", "H -1.720 -0.424 -1.074"], "saddle 2": ["O -1.551 -1.657 -0.839", "Si -1.641 0.260 -0.631", "Ge -1.429 2.614 0.205", "O -1.400 0.134 1.043", "O -1.357 -1.371 1.675", "Cl 1.211 -2.582 -1.597", "O 2.078 0.746 0.774", "O 2.352 0.342 -1.719", "O 1.339 -1.531 1.395", "H -0.654 -1.996 -1.155", "H -0.595 0.384 -1.673", "H -3.028 0.296 -1.146", "H -0.016 2.949 0.758", "H -2.440 3.092 1.275", "H -1.624 3.543 -1.031", "H 3.283 0.316 -1.992", "H 2.211 0.657 -0.251", "H 0.381 -1.518 1.647", "H 1.372 1.403 0.925", "H -1.690 -2.065 0.051", "H 2.029 -0.590 -1.794", "H -1.911 -1.217 2.461", "H 1.356 -1.982 0.517", "H 1.725 -0.226 1.100"], "the products' complex": ["O -1.630 -0.986 -0.639", "Si -1.435 0.512 -1.302", "Ge -1.032 2.646 1.027", "O -0.531 1.485 -0.321", "O 1.340 -1.431 1.483", "Cl 0.615 -3.008 -1.177", "O -1.264 -0.945 2.151", "O 1.917 0.605 0.118", "O 2.502 -0.670 -2.030", "H -1.556 -1.005 1.215", "H -2.786 1.092 -1.439", "H -0.716 0.396 -2.588", "H -0.125 2.270 2.201", "H -2.519 2.371 1.279", "H -0.757 4.045 0.467", "H 1.707 -0.214 0.749", "H 0.427 -1.272 1.838", "H 2.207 0.173 -0.770", "H -1.720 -1.667 2.608", "H -0.928 -1.667 -0.826", "H 1.017 1.020 -0.068", "H 1.194 -2.062 0.739", "H 2.161 -0.236 -2.828", "H 1.912 -1.451 -1.886"]}, "run_times": ["search by a learned potential (OrbMol-v2) plus a model of solvation (24 atoms): 856 s on 32 vCPUs (AMD EPYC).", "convergence of saddles, with the descents to their ends, by B3LYP-D4 in C-PCM water, in PySCF, 5 runs (24 atoms): 370 to 1,051 s each on 8 vCPUs (AMD EPYC, Intel Xeon).", "relaxation of the lowest candidates by B3LYP-D4 in C-PCM water, in PySCF, 4 runs (24 atoms): 318 to 527 s each on 8 vCPUs (AMD EPYC).", "vibrations by B3LYP-D4 in C-PCM water, in PySCF, 5 runs (24 atoms): 404 to 661 s each on 16 vCPUs (AMD EPYC).", "def2-TZVPD single points in PySCF, in four functionals in SMD water, and in ωB97M-V also in C-PCM and a vacuum, 14 runs (3 to 24 atoms): 18 to 1,008 s each on 4 vCPUs (AMD EPYC, Intel Xeon).", "search by a learned potential (OrbMol-v2) plus a model of solvation, 4 runs (3 to 10 atoms): 10 to 257 s each on 4 vCPUs (AMD EPYC).", "relaxation of the lowest candidates by B3LYP-D4 in C-PCM water, in PySCF, 5 runs (3 to 15 atoms): 17 to 183 s each on 4 vCPUs (AMD EPYC).", "vibrations by B3LYP-D4 in C-PCM water, in PySCF, 5 runs (3 to 15 atoms): 7 to 344 s each on 4 vCPUs (AMD EPYC).", "search by a learned potential (OrbMol-v2) plus a model of solvation (15 atoms): 351 s on 16 vCPUs (AMD EPYC)."]}